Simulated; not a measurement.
{"formula": "SrMnPF", "space_group": "P4/nmm", "property": "relaxed structure and formation energy", "method": {"name": "r²SCAN", "program": "dft", "known_error": "On compounds other than oxides and halides in our tests, it missed measured formation enthalpies by 0.06 eV per atom and volumes by 1.6% on average. Its competing phases and elements may have used any of our builds. Put on one zero, their energies agreed within 0.13 meV per atom in nine of ten, but about one magnetic run in fifty ended in another state."}, "notes": ["A learned potential took the relaxation's first steps, and DFT finished it. No distortion of lower symmetry was looked for, except any that an order of spins or orbitals brings, so the crystal may be unstable against one.", "The hull is built from a list of measured and predicted phases of these elements, in the same method. Most of those were relaxed by a learned potential and then loosely by DFT, which in a few left the potential's cell as it was.", "In our tests the cohesive energies of 22 transition metals missed by 0.4 eV per atom on average, and a compound carries its elements' errors in proportion.", "Our list of phases has no other structure of this formula, so none was compared.", "r²SCAN can choose the wrong magnetic order, or give one to a crystal that really has none."], "caution": "Some of these results are doubtful; see the notes after them.", "structure": {"origin_choice": 2, "cell": {"a": 4.038, "c": 8.968}, "sites": [["Sr", "2c", 0.25, 0.25, 0.3419], ["Mn", "2a", 0.75, 0.25, 0], ["P", "2c", 0.25, 0.25, 0.8455], ["F", "2b", 0.75, 0.25, 0.5]], "relaxed_in": "r²SCAN", "before_relaxation": {"source": "a calculated one from the Materials Project", "space_group": "P4/nmm", "origin_choice": 2, "cell": {"a": 4.177, "c": 9.122}, "sites": [["Sr", "2c", 0.25, 0.25, 0.3475], ["Mn", "2a", 0.75, 0.25, 0], ["P", "2c", 0.25, 0.25, 0.8346], ["F", "2b", 0.75, 0.25, 0.5]]}}, "values": {"formation_energy_eV_per_atom": -2.261, "energy_above_hull_meV_per_atom": 0, "cohesive_energy_eV_per_atom": 4.58, "band_gap_eV": 1.0, "gap_is_direct": false, "least_direct_gap_eV": 1.34, "density_g_per_cm3": 4.37, "volume_Å3_per_atom": 18.28, "magnetic_order": "antiferromagnetic", "kind_of_order_is_decided_in_this_method": true, "net_moment_μB_per_formula_unit": 0.0, "dimensions_of_bonding": 3, "is_polar": false, "nearest_neighbours_Å": {"Mn–P": 2.45, "Sr–F": 2.47}, "neighbours": {"Sr": "4 F at 2.47 Å and 4 P at 3.31 Å [SrF₄P₄ square antiprism]", "Mn": "4 P at 2.45 Å and 4 Mn at 2.86 Å [MnP₄ tetrahedron]", "P": "4 Mn at 2.45 Å and 4 Sr at 3.31 Å", "F": "4 Sr at 2.47 Å"}, "shortest_distances_of_other_pairs_Å": {"Sr–Mn": 3.67}, "lowest_mixture_of_other_formulas": [{"formula": "SrMn2P2", "space_group": "I4/mmm", "share_of_atoms": 0.625, "formation_energy_eV_per_atom": -0.997, "structure_is_by_analogy": true}, {"formula": "SrF2", "space_group": "Fm-3m", "share_of_atoms": 0.375, "formation_energy_eV_per_atom": -4.24, "structure_is_from": "the Materials Project"}], "energy_above_that_mixture_meV_per_atom": -48}, "notes_on_the_results": {"notes": ["Through its 4 P and 4 F, Sr shares faces with 4 Sr, edges with 4 Sr and 4 Mn, and corners with 4 Sr and 8 Mn. Through its 4 P, Mn shares edges with 4 Sr and 4 Mn, and corners with 8 Sr and 4 Mn (Mn–P–Mn 111°).", "The formation energy is relative to fcc Sr (ferromagnetic in r²SCAN, unlike the real metal; the moments lower that metal by about 8 meV per Sr atom), antiferromagnetic δ-Mn (lower in r²SCAN than its usual form), black P (measured enthalpies usually start from red P or else from white P, which lies higher) and F₂ molecules.", "The relaxed crystal is itself among the listed phases, one from the Materials Project, and the Materials Project or the COD lists a sample in its space group.", "The band gap is indirect, from Γ to M. The least direct gap lies at Γ.", "Without a U, the gap in r²SCAN of a compound with moments on an open d shell can be several times too narrow."]}, "run_times": {"relaxation_and_ground_state": ["r²SCAN single point, 8 runs (8 atoms, spin-polarised): from 7 s (64 k-points) to 22 s (576 k-points) on 4 vCPUs (AMD EPYC), summing to 1.9 min.", "r²SCAN single point, 7 runs (spin-polarised, light settings): from 6 s (16 atoms, 196 k-points) to 21 s (32 atoms, 96 k-points) on 16 vCPUs (AMD EPYC), summing to 78 s.", "r²SCAN relaxation, 2 runs (spin-polarised, 6 steps): 9 s (8 atoms, 256 k-points) and 12 s (16 atoms, 64 k-points) on 16 vCPUs (AMD EPYC).", "r²SCAN relaxation, 2 runs (8 atoms, spin-polarised): 15 s (128 k-points, 2 steps) and 17 s (64 k-points, 6 steps) on 4 vCPUs (AMD EPYC).", "r²SCAN single point with band energies (8 atoms, 294 k-points, bands at 105 k-points, spin-polarised): 13 s on 16 vCPUs (AMD EPYC).", "r²SCAN single point with band energies, 3 runs (8 atoms, 294 k-points, spin-polarised): from 18 s (bands at 14 k-points) to 20 s (bands at 15 k-points) on 4 vCPUs (AMD EPYC), summing to 58 s.", "Together these used 44 vCPU-minutes."]}}